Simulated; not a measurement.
{"material": "amorphous SiO₂/largely crystalline HfO₂ with an oxide layer of 50% Dy and 50% Zr, at 10.9×10¹⁴ cations/cm²", "family": "thinner and thicker dipole layers between amorphous silica and largely crystalline hafnia", "design": {"dopant": "Dy", "codopant": "Zr", "share": 50, "cations": 12}, "added_cations_1e14_per_cm2": {"Dy": 5.44, "Zr": 5.44}, "method": "Learned potentials made this structure. NEP89 quenched the two films, and PET-MAD relaxed them, and then, with every mass set to 25 u, melted the middle of the stack at 5000 K, held it at 3200 K for 4.5 ps, cooled it to 1400 K in 9 ps and then to 100 K, and relaxed it. r²SCAN in our DFT code at 500 eV (PAW, Γ point, dipole correction) then relaxed it for up to 12 steps, towards 0.12 eV/Å. Atoms tagged 0 stayed where the potentials put them, and those tagged 2 moved as one body. The undoped stacks' and crystalline oxides' values were calculated beforehand in our DFT code, with the same PAW files. A threshold shift is the vacuum step of a blank, which is the same stack with a layer of HfO₂, less this stack's. The learned potential is poor for open 4f shells, so it melted Y in place of Dy, and only the DFT relaxation tells the two apart. There Dy is trivalent, with its 4f electrons held in the core, so their levels are left out of the gap. The blank's layer has as many cations as this one. What HSE06 adds to the blank is taken from a blank with eight. No cell was tested for whether bonds still join the silica to the hafnia.", "check_against_measurements": "At this dose the method failed its check. With La, Al and Y, mean shifts from the blank were 0.37 V off, where predicting no shift gives 0.29, though the three came out in the measured order. From the stack with no layer, which wasn't the check's zero, they were 0.20 V off. The measured values were interpolated or scaled from other doses, and the other elements and quantities are unchecked at this one. Measured with Dy alone, in other stacks: about −0.25 V from a 1 nm cap, of which an unknown share reached the interface (Van Elshocht et al., Journal of Vacuum Science and Technology B 27, 209, 2009). No measured shift was compared for Zr.", "limits": "There is no silicon channel, gate metal or fixed charge, and the layer was put at the interface by hand. The potentials have no explicit long-range electrostatics. PET-MAD's energies favour large dipoles more than r²SCAN's do, so it probably exaggerates differences between layers. The slab's free faces can set its gap. The melt's height is fixed by an assumed volume for each oxide, which the added thickness mostly repeats.", "note": "This is one small glass. Its step scatters from glass to glass by 0.6 to 1.2 V, depending on the layer, so only the mean of many is a prediction. A state's shares are as our DFT code divides it among the atoms, and another division would give other shares.", "caution": "Some of these results are doubtful; see the notes after them.", "zero_of_the_shifts": "The blank only adds HfO₂ to HfO₂, which should shift nothing, yet its vacuum step lies 0.41 ± 0.05 V from that of the stack with no layer, for an unknown cause. So the zero of these shifts is unsure by about that much, and those from the blank were mostly more negative than the measured ones. This layer's mean shift is negative from the blank and positive from the stack with no layer, so the calculation doesn't show which way it moves a threshold.", "threshold_shift_of_all_cells_V": {"mean": -0.297, "standard_error": 0.068, "cells": 128, "mean_from_the_stack_with_no_layer": 0.113}, "r2SCAN": {"vacuum_step_hafnia_less_silica_eV": -1.725, "slab_gap_eV": 4.351, "highest_filled_state_shares": {"O": 0.94, "Si": 0.0, "Hf": 0.05, "Zr": 0.0, "Dy": 0.01}, "lowest_empty_state_shares": {"O": 0.4, "Si": 0.0, "Hf": 0.57, "Zr": 0.03, "Dy": 0.0}, "threshold_shift_V": 1.631, "largest_force_left_eV_per_angstrom": 2.32, "dopants": {"Dy": {"effective_coordination_number": 5.22, "oxygen_bond_angstrom": 2.247, "share_of_its_oxygens_on_Si": 0.33, "share_of_its_oxygens_on_Hf": 0.48}, "Zr": {"effective_coordination_number": 5.36, "oxygen_bond_angstrom": 2.092, "share_of_its_oxygens_on_Si": 0.23, "share_of_its_oxygens_on_Hf": 0.58}}, "Si_O_Si_bridges": 42, "oxygens_on_one_Si": 12, "O_O_bonds": 0}, "HSE06_on_that_structure": {"vacuum_step_hafnia_less_silica_eV": -1.867, "slab_gap_eV": 5.383}, "structure_from_the_learned_potentials": {"cell_angstrom": [10.5, 10.5, 30.0], "elements": "O O O O Si O O Si O O O Si O O Si O O Si O O O O O O O O O O Si O Si O Si O O Si O Si O O O O Si O Si O O Si O O Si Si Si O O Si O O O O O Si Si O Si Si O Si Si Si O O O O O O O O O O O Hf Hf O Hf Hf O O O O O O O O O O O O O Hf O Hf O Hf O O O Hf O O O O Hf O O O O O Hf O Hf O Hf Hf Hf Hf Hf Hf Hf Hf O O O Hf Hf O O Hf O O O Hf O Hf O O O O Zr O Dy O Zr Zr Dy O Zr O O O Dy O O Dy O O O Zr Zr O O O Dy O O O Dy", "tags": "101111010100111100110011010010011000100010010101010101110000000101001001112111112221212111222121222222121211122211112212112111112122122222221112111111111111111111111111111111111", "positions_angstrom": [[1.343, 2.12, 9.518], [8.316, 8.392, 5.245], [4.473, 5.643, 12.115], [4.374, 1.564, 10.353], [4.173, 1.568, 12.005], [9.539, 1.488, 13.801], [6.318, 6.711, 5.066], [0.509, 3.195, 10.393], [1.421, 1.264, 5.32], [6.112, 10.262, 10.406], [6.534, 1.057, 5.745], [5.37, 5.598, 5.758], [3.539, 9.849, 9.627], [4.433, 5.42, 9.532], [6.744, 0.116, 11.874], [10.37, 2.397, 11.636], [9.181, 1.003, 5.386], [1.27, 0.757, 8.617], [8.216, 0.74, 11.627], [1.382, 7.502, 15.846], [0.269, 9.429, 5.521], [5.67, 9.144, 5.553], [8.313, 6.899, 12.267], [3.055, 7.454, 8.702], [2.613, 5.385, 7.361], [6.678, 6.474, 10.508], [7.86, 4.992, 7.922], [8.038, 2.604, 7.103], [5.107, 6.28, 10.77], [3.978, 0.631, 5.521], [2.709, 4.539, 5.977], [9.134, 6.06, 9.957], [3.244, 8.342, 10.04], [3.137, 3.019, 6.274], [5.168, 0.045, 7.818], [8.206, 8.943, 8.145], [0.814, 9.996, 9.499], [0.126, 0.5, 5.904], [1.202, 4.577, 5.385], [2.591, 0.856, 7.69], [3.678, 3.025, 12.51], [9.595, 8.329, 7.566], [6.825, 8.054, 5.828], [4.538, 7.802, 10.811], [2.78, 1.459, 6.189], [1.314, 4.502, 10.986], [8.992, 4.563, 5.583], [8.172, 7.238, 10.639], [10.44, 6.802, 5.592], [5.704, 1.192, 12.6], [10.389, 5.257, 6.065], [0.575, 9.184, 10.892], [3.793, 6.082, 8.202], [10.012, 8.005, 10.971], [9.66, 3.632, 9.588], [9.689, 1.088, 12.243], [3.939, 5.173, 5.089], [8.042, 10.459, 7.58], [7.034, 8.044, 7.456], [0.086, 0.824, 7.516], [4.993, 6.322, 7.158], [9.786, 8.22, 5.951], [7.77, 4.099, 6.573], [8.01, 8.597, 9.713], [9.235, 4.966, 8.792], [4.857, 0.239, 9.452], [6.305, 4.276, 5.914], [5.329, 0.082, 6.195], [0.672, 8.14, 14.538], [7.97, 1.132, 6.468], [10.423, 5.112, 7.7], [1.988, 8.376, 11.044], [8.241, 3.447, 17.44], [4.801, 1.801, 18.574], [5.917, 6.892, 24.88], [10.044, 6.846, 21.273], [4.32, 4.999, 19.423], [7.523, 4.757, 19.788], [4.354, 8.366, 17.661], [7.315, 9.07, 15.748], [8.68, 1.641, 23.117], [1.96, 8.638, 24.506], [4.546, 10.389, 23.407], [2.492, 0.381, 17.054], [9.794, 3.391, 23.406], [5.855, 5.258, 20.792], [5.958, 5.135, 22.924], [1.184, 7.257, 13.295], [3.39, 5.203, 14.673], [10.084, 5.114, 19.219], [8.359, 6.887, 24.932], [3.107, 10.388, 24.93], [3.431, 5.139, 23.118], [2.55, 8.856, 19.49], [0.666, 6.89, 24.878], [0.03, 2.08, 19.023], [5.917, 3.388, 24.881], [0.71, 8.637, 22.921], [3.108, 3.388, 24.934], [1.959, 5.138, 24.506], [8.359, 10.388, 24.93], [7.212, 8.637, 24.507], [9.929, 3.298, 21.249], [1.96, 1.636, 24.506], [1.979, 6.516, 20.334], [0.708, 5.139, 22.92], [0.081, 10.319, 21.075], [3.666, 6.998, 19.19], [4.666, 6.983, 21.297], [3.43, 1.64, 23.117], [8.682, 8.638, 23.117], [8.679, 5.14, 23.116], [8.799, 3.219, 19.364], [7.338, 1.209, 15.717], [2.024, 3.491, 20.826], [9.542, 8.171, 14.686], [8.358, 3.39, 24.934], [5.958, 1.63, 22.924], [7.347, 5.002, 16.528], [0.707, 1.63, 22.922], [3.703, 3.085, 19.693], [4.968, 9.853, 20.261], [7.21, 1.637, 24.508], [6.192, 8.4, 20.792], [3.9, 10.354, 18.591], [0.761, 5.062, 20.873], [0.897, 1.654, 20.792], [6.584, 1.879, 17.539], [4.545, 3.39, 23.41], [10.175, 3.428, 14.949], [3.108, 6.888, 24.931], [5.958, 8.636, 22.924], [2.564, 1.187, 19.753], [9.796, 10.389, 23.405], [7.211, 5.138, 24.508], [3.43, 8.638, 23.117], [0.667, 3.39, 24.876], [4.546, 6.89, 23.407], [5.918, 10.39, 24.88], [0.667, 10.389, 24.878], [7.378, 6.805, 21.249], [8.613, 6.731, 19.631], [4.927, 3.46, 21.291], [9.796, 6.889, 23.405], [3.18, 0.552, 12.775], [6.071, 6.68, 15.89], [7.563, 1.724, 19.238], [0.997, 9.757, 14.647], [1.27, 2.002, 17.361], [0.711, 4.454, 13.574], [10.414, 6.051, 12.067], [6.826, 9.523, 13.125], [6.494, 8.283, 17.533], [5.858, 0.017, 14.973], [9.232, 10.477, 15.354], [4.518, 1.481, 15.27], [2.709, 0.425, 14.779], [7.61, 8.651, 19.287], [2.813, 6.216, 17.573], [0.161, 10.308, 11.999], [3.761, 3.484, 15.981], [5.781, 10.352, 17.349], [8.532, 4.785, 14.952], [0.652, 6.174, 17.444], [8.126, 6.557, 17.59], [5.803, 3.7, 16.736], [10.298, 7.856, 18.906], [2.82, 4.715, 12.833], [0.841, 8.459, 20.487], [1.934, 2.288, 15.233], [4.152, 9.316, 14.968], [10.116, 1.64, 16.295], [7.532, 7.528, 14.188], [0.468, 4.19, 16.544], [2.69, 3.349, 17.87], [5.778, 7.024, 19.163], [3.64, 7.238, 15.79]]}, "structure_after_r2SCAN": {"cell_angstrom": [10.5, 10.5, 30.0], "elements": "O O O O Si O O Si O O O Si O O Si O O Si O O O O O O O O O O Si O Si O Si O O Si O Si O O O O Si O Si O O Si O O Si Si Si O O Si O O O O O Si Si O Si Si O Si Si Si O O O O O O O O O O O Hf Hf O Hf Hf O O O O O O O O O O O O O Hf O Hf O Hf O O O Hf O O O O Hf O O O O O Hf O Hf O Hf Hf Hf Hf Hf Hf Hf Hf O O O Hf Hf O O Hf O O O Hf O Hf O O O O Zr O Dy O Zr Zr Dy O Zr O O O Dy O O Dy O O O Zr Zr O O O Dy O O O Dy", "tags": "101111010100111100110011010010011000100010010101010101110000000101001001112111112221212111222121222222121211122211112212112111112122122222221112111111111111111111111111111111111", "positions_angstrom": [[1.382, 2.188, 9.378], [8.316, 8.392, 5.245], [4.725, 5.388, 12.072], [4.402, 1.536, 10.181], [4.394, 1.472, 11.841], [9.602, 1.481, 13.658], [6.318, 6.711, 5.066], [0.609, 3.244, 10.305], [1.421, 1.264, 5.32], [6.25, 10.272, 10.243], [6.534, 1.057, 5.745], [5.37, 5.598, 5.758], [3.634, 9.736, 9.675], [4.492, 5.389, 9.489], [6.985, 0.264, 11.619], [10.632, 2.405, 11.579], [9.181, 1.003, 5.386], [1.27, 0.757, 8.617], [8.443, 0.908, 11.274], [2.038, 6.896, 15.762], [0.269, 9.429, 5.521], [5.67, 9.144, 5.553], [8.446, 6.557, 12.195], [3.027, 7.4, 8.783], [2.613, 5.385, 7.361], [6.747, 6.48, 10.437], [7.86, 4.992, 7.922], [8.038, 2.604, 7.103], [5.202, 6.167, 10.762], [3.978, 0.631, 5.521], [2.709, 4.539, 5.977], [9.3, 6.163, 9.859], [3.286, 8.258, 10.132], [3.137, 3.019, 6.274], [5.168, 0.045, 7.818], [8.206, 8.943, 8.145], [0.82, 10.064, 9.593], [0.126, 0.5, 5.904], [1.202, 4.577, 5.385], [2.591, 0.856, 7.69], [3.697, 2.791, 12.401], [9.595, 8.329, 7.566], [6.825, 8.054, 5.828], [4.513, 7.638, 10.919], [2.78, 1.459, 6.189], [1.441, 4.523, 10.874], [8.992, 4.563, 5.583], [8.245, 7.187, 10.644], [10.44, 6.802, 5.592], [5.989, 1.388, 12.256], [10.389, 5.257, 6.065], [0.608, 9.222, 10.962], [3.793, 6.082, 8.202], [9.983, 8.11, 11.176], [9.67, 3.669, 9.645], [9.811, 1.167, 12.096], [3.939, 5.173, 5.089], [8.042, 10.459, 7.58], [7.034, 8.044, 7.456], [0.086, 0.824, 7.516], [4.993, 6.322, 7.158], [9.786, 8.22, 5.951], [7.77, 4.099, 6.573], [8.103, 8.569, 9.717], [9.235, 4.966, 8.792], [4.902, 0.186, 9.409], [6.305, 4.276, 5.914], [5.329, 0.082, 6.195], [1.422, 7.407, 14.37], [7.97, 1.132, 6.468], [10.423, 5.112, 7.7], [1.96, 8.332, 11.076], [8.946, 2.671, 16.939], [5.386, 0.966, 18.355], [6.64, 6.062, 24.534], [10.755, 6.051, 20.952], [5.018, 4.208, 19.11], [8.045, 4.074, 18.998], [4.956, 7.675, 17.39], [7.971, 8.312, 15.362], [9.403, 0.81, 22.772], [2.683, 7.807, 24.16], [5.269, 9.559, 23.061], [3.099, -0.407, 16.807], [10.517, 2.56, 23.061], [6.549, 4.442, 20.41], [6.681, 4.305, 22.578], [2.133, 6.596, 13.147], [3.792, 4.633, 14.557], [10.648, 4.365, 18.884], [9.082, 6.056, 24.586], [3.83, 9.558, 24.585], [4.154, 4.309, 22.773], [3.236, 8.018, 19.294], [1.39, 6.06, 24.532], [0.641, 1.275, 18.682], [6.64, 2.558, 24.536], [1.433, 7.806, 22.575], [3.831, 2.558, 24.588], [2.682, 4.308, 24.16], [9.082, 9.558, 24.584], [7.935, 7.807, 24.162], [10.536, 2.522, 20.877], [2.683, 0.806, 24.16], [2.56, 5.546, 19.666], [1.431, 4.309, 22.574], [0.69, 9.509, 20.778], [4.373, 6.213, 18.834], [5.365, 6.128, 20.95], [4.154, 0.809, 22.772], [9.405, 7.807, 22.771], [9.402, 4.309, 22.77], [9.495, 2.472, 18.889], [7.876, 0.479, 15.477], [2.64, 2.68, 20.531], [10.366, 7.046, 14.132], [9.082, 2.56, 24.588], [6.681, 0.8, 22.578], [7.743, 4.334, 16.765], [1.43, 0.799, 22.576], [4.31, 2.313, 19.389], [5.602, 9.012, 20.024], [7.934, 0.806, 24.162], [6.879, 7.608, 20.484], [4.494, 9.569, 18.345], [1.366, 4.242, 20.522], [1.515, 0.856, 20.449], [7.116, 1.114, 17.256], [5.268, 2.559, 23.064], [10.37, 3.11, 14.876], [3.831, 6.058, 24.586], [6.682, 7.806, 22.578], [3.191, 0.351, 19.542], [10.519, 9.559, 23.059], [7.934, 4.308, 24.162], [4.154, 7.808, 22.771], [1.39, 2.56, 24.53], [5.269, 6.06, 23.062], [6.641, 9.559, 24.534], [1.39, 9.558, 24.532], [8.075, 5.934, 20.855], [9.304, 6.052, 19.238], [5.63, 2.654, 20.943], [10.519, 6.059, 23.059], [3.644, 0.214, 12.555], [6.568, 5.96, 15.849], [8.159, 1.079, 18.919], [1.526, 9.041, 14.336], [1.857, 1.209, 16.98], [0.839, 4.191, 13.576], [10.722, 6.114, 11.906], [7.245, 9.676, 12.806], [7.144, 7.629, 17.255], [6.404, -0.688, 14.686], [9.708, 9.989, 14.754], [5.116, 0.789, 15.043], [3.289, -0.258, 14.493], [8.28, 7.964, 19.04], [3.683, 5.377, 17.183], [0.247, 10.326, 12.127], [4.298, 2.852, 15.688], [6.42, 9.597, 17.102], [8.799, 4.48, 15.016], [1.538, 5.385, 17.302], [8.787, 6.066, 17.247], [6.298, 2.932, 16.652], [10.987, 7.121, 18.633], [2.962, 4.565, 12.778], [1.506, 7.689, 20.219], [2.582, 1.554, 15.044], [4.704, 8.658, 14.619], [10.683, 0.816, 15.976], [8.31, 6.369, 14.336], [1.08, 3.476, 16.393], [3.285, 2.563, 17.61], [6.465, 6.296, 18.808], [4.325, 6.581, 15.466]]}, "notes_on_the_results": {"known_limit": "Where our DFT code holds a lanthanide's 4f shell in the core, it uses pslibrary's PAW files with an added f projector. That projector was set by agreement with VASP, so a repeat in VASP isn't wholly independent. "}, "run_times": ["melt and quench of 2 cells with the learned potential PET-MAD, 64 runs (177 atoms): 2,281 to 5,021 s each on 4 vCPUs (AMD EPYC, Intel Xeon).", "r²SCAN relaxation in our DFT code, 128 runs (177 atoms): 111 to 1,542 s each on 16 vCPUs (AMD EPYC, Intel Xeon).", "HSE06 single point in our DFT code, 4 runs (177 atoms): 526 to 774 s each on 16 vCPUs (AMD EPYC)."]}